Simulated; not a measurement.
{"formula": "Sr2SeF2", "space_group": "I4/mmm", "property": "refractive index and optical absorption", "method": {"name": "r²SCAN by independent particles, moved to HSE06's gap, without excitons, local fields, phonons or spin–orbit coupling", "program": "dft", "known_error": "In our tests on 54 crystals with direct gaps over 1.2 eV, it missed the refractive index measured below the gap by 3% on average, while Abbe numbers were about a quarter too high, and absorption near the edge was often only half the measured."}, "notes": ["Coordinates of k are in the reciprocal axes of the conventional cell.", "The remaining notes are on the crystal's structure and ground state.", "The gap in r²SCAN is typically 20 to 30% too narrow, by our tests."], "structure": {"cell": {"a": 3.986, "c": 12.967}, "sites": [["Sr", "4e", 0, 0, 0.3611], ["Se", "2a", 0, 0, 0], ["F", "4d", 0, 0.5, 0.25]], "relaxed_in": "r²SCAN", "starting_structure": "a calculated one from the Alexandria database"}, "values": {"refractive_index_at_long_wavelengths": 1.93, "electronic_permittivity": 3.72, "refractive_index_at_589_nm": 1.99, "refractive_index_at_589_nm_by_polarisation": {"across c": 2.02, "along c": 1.91}, "birefringence_at_long_wavelengths": 0.085, "birefringence_at_589_nm": 0.107, "abbe_number": 22, "onset_of_direct_absorption_at_1_per_μm_eV": 4.25, "onset_above_band_gap_eV": 0.17, "onset_of_direct_absorption_at_10_per_μm_eV": 4.56, "direct_absorption_at_589_nm_per_μm": 0, "efficiency_of_an_ideal_solar_cell_0.5_μm_thick_by_direct_absorption_percent": 0.0}, "ground_state": {"method": "r²SCAN", "program": "dft", "energy_above_hull_meV_per_atom": 49, "magnetic_order": "none"}, "notes_on_the_results": {"notes": ["Every transition is moved up by 0.51 eV, which makes the least direct gap 4.23 eV, as in HSE06. The band gap in HSE06 is 4.08 eV, and without phonons nothing is absorbed between the two.", "The transition across r²SCAN's least direct gap, at the zone-boundary point k = (0, 0, 1), is allowed: its Kane energy 2|p|²/m is 2.73 eV, as a mean over polarisations (4.1 across c and 0.00 along c). That is summed over the 2 transitions within about 0.03 eV of the lowest.", "Some polarisation reaches 1 per μm at 4.24 eV, and at 5.49 eV all of them do, a spread of 1.25 eV. By axis, it is first reached at 4.24 eV across c and 5.49 eV along c.", "Up to 11 eV, the mean ε₂, smoothed by 0.1 eV, has peaks of 7.2 at 6.8 eV and 8.2 at 7.6 eV.", "The onsets share the error of HSE06's gap. In our tests on crystals other than halides to which it gave 4 to 6 eV, HSE06 missed 14 measured band gaps by 0.4 eV on average, nearly always too narrow, and 28 edges of absorption by as much, either way."]}, "run_times": {"this_property": ["HSE06 single point with band energies (5 atoms, 75 k-points, bands at 3 k-points): 6 s on 16 vCPUs (AMD EPYC).", "r²SCAN single point with independent-particle optics (5 atoms, 147 k-points, 56 bands, k·p interpolation between the k-points): 19 s on 4 vCPUs (AMD EPYC).", "r²SCAN single point with independent-particle optics (5 atoms, 147 k-points, 1 k-point for the optics, 22 empty bands): 5 s on 4 vCPUs (AMD EPYC).", "Together these used 3.2 vCPU-minutes."]}}